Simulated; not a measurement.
{"formula": "Ag2FeF8", "space_group": "P-3m1", "property": "magnetocrystalline anisotropy and orbital moments", "method": {"name": "r²SCAN with spin–orbit coupling, by second variation with a local stand-in for r²SCAN's exchange–correlation kernel in the spins' response", "program": "dft", "known_error": "On 20 ferromagnetic metals in our tests, given their measured structures and orders, it had the measured easy direction for 15 and the anisotropy constant within a factor of two for 10, but another order can reverse its sign."}, "notes": ["The finest k-mesh has 1,152 points, with 165 empty bands and a smearing of 0.1 eV.", "An element's sites are numbered as they come in the structure.", "The remaining notes are on the crystal's structure and ground state.", "r²SCAN+U can choose the wrong magnetic order, or give one to a crystal that really has none."], "caution": "The crystal's structure or ground state is in some doubt; see the notes after the results.", "structure": {"cell": {"a": 6.439, "c": 4.159}, "sites": [["Ag", "2d", "1/3", "2/3", 0.251], ["Fe", "1a", 0, 0, 0], ["F", "2d", "1/3", "2/3", 0.7497], ["F", "6i", 0.1396, 0.8604, 0.242]], "relaxed_in": "r²SCAN+U (U = 2.5 eV on Fe)", "starting_structure": "a calculated one from the Alexandria database"}, "values": {"anisotropy_constant_MJ_per_m3": null}, "ground_state": {"method": "r²SCAN+U", "program": "dft", "energy_above_hull_meV_per_atom": 147, "magnetic_order": "antiferromagnetic"}, "notes_on_the_results": {"notes": ["None of the figures below is given as a value, since it is an oxide or a halide that comes out as a metal, which is often false and then spoils the anisotropy.", "Spin–orbit coupling is added to the collinear state by second variation. In r²SCAN the spin moments within atomic spheres are Ag ±0.37, Fe ±3.23 μB. This calculation leaves out the U, so its moments and gap differ from the ground state's. The magnetic atoms are taken to be those of Fe.", "The easy axis comes out as c. Spins at right angles to it, along a, cost 1.79 meV per magnetic atom more, so K = 1.92 MJ/m³, to within about 0.02 from the k-points and their smearing.", "Orbital moments within atomic spheres, in second variation, with the spins along c and then along a, and positive where parallel to the atom's spin: Ag 0.046 and 0.098; Fe −0.010 and −0.002; F2 0.004 and 0.003 μB.", "In the calculated order, spins are opposed in all of the Fe–Fe pairs at 4.16 Å. The real crystal's pattern can be another.", "The remaining notes are on the crystal's structure and ground state.", "The crystal comes out as a metal with its U, which suits insulators: a U favours moments, and an order of charges or orbitals that would open a gap can be missed."]}, "run_times": {"this_property": ["r²SCAN single point with force-theorem magnetic anisotropy, 2 runs (22 atoms, 144 k-points, spin-polarised): 51 s and 2.9 min (1,152-point k-mesh for the non-self-consistent bands) on 16 vCPUs (AMD EPYC).", "pymatgen, Ewald sums of magnetic dipoles: 2 s on 4 vCPUs (AMD EPYC).", "Together these used 60 vCPU-minutes."]}}